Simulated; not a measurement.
{"formula": "SrSnS2", "space_group": "Cm", "property": "large polarons", "method": {"name": "r²SCAN+rVV10, by Fröhlich's model and Feynman's solution of it, from the band masses, the Born charges and the vibrations at Γ, with the response to a field in r²SCAN", "program": "dft", "known_error": "In our tests on six simple semiconductors and halides, the electrons' coupling lay within 20% of the value that follows from measurements in five (listed by Devreese, arXiv:cond-mat/0004497) and was half of it in CuCl (whose measured phonon we took from memory), and holes, edges of d or f bands and compounds of Pb, Bi or Po weren't tested."}, "notes": ["The values leave out spin–orbit coupling."], "caution": "Some of these results are doubtful; see the notes after them.", "structure": {"cell": {"a": 5.958, "b": 5.909, "c": 5.965, "beta": 95.07}, "sites": [["Sr", "2a", 0, 0, 0], ["Sn", "2a", 0.517, 0, 0.4958], ["S", "2a", 0.0749, 0, 0.5029], ["S", "2a", 0.5035, 0, 0.06]], "relaxed_in": "r²SCAN+rVV10", "starting_structure": "a calculated one from the Alexandria database"}, "values": {"electron_frohlich_coupling": null, "electron_polaron_binding_meV": null, "electron_polaron_mass_m_e": null, "hole_frohlich_coupling": null, "hole_polaron_binding_meV": null, "hole_polaron_mass_m_e": null, "mean_longitudinal_polar_phonon_meV": null}, "ground_state": {"method": "r²SCAN+rVV10", "program": "dft", "energy_above_hull_meV_per_atom": 30, "magnetic_order": "none"}, "notes_on_the_results": {"notes": ["A vibration at Γ is imaginary, at 44i cm⁻¹, so the crystal would distort. That vibration's kinetic energy is 75% S and 25% Sn. The model can't be solved with that vibration. ε∞, which doesn't depend on the vibrations, is 9.87.", "The remaining notes are on the crystal's structure and ground state.", "The crystal lies 30 meV per atom above another structure of this formula, one built by analogy with a form of BaSnS₂, in space group P2_1/c.", "At its size, the gap in r²SCAN+rVV10 is typically 20 to 40% too narrow, by our tests, and can be under half the real one."]}, "run_times": {"this_property": ["r²SCAN+rVV10 finite-difference Γ-point phonons with their ground state (4 atoms, 405 k-points): 60 s on 16 vCPUs (Intel Xeon).", "r²SCAN DFPT permittivity and Born charges with their ground state (4 atoms, 405 k-points, further k-points of its own for the field's response): 19 s on 16 vCPUs (AMD EPYC).", "r²SCAN+rVV10 single point with band energies (4 atoms, 256 k-points, bands at 189 k-points): 15 s on 4 vCPUs (Intel Xeon).", "Together these used 22 vCPU-minutes."]}}